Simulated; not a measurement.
{"formula": "Mg5Ge3", "space_group": "I4/mcm", "property": "electric field gradients and quadrupole couplings", "method": {"name": "r²SCAN", "program": "dft", "known_error": "In our tests on 74 crystals, 83 quadrupole couplings of various elements lay typically 10% from the measured ones, and within 25% four times in five, though small ones can be far off."}, "notes": ["The gradients are for atoms at rest. Vzz is the tensor's principal value of largest size. A coupling is the size of eQVzz/h, for the isotope's tabulated quadrupole moment Q (Stone, IAEA, INDC(NDS)-0833, 2021). A site's number counts its element's sites in the structure's order."], "caution": "Some of these results are doubtful; see the notes after them.", "structure": {"cell": {"a": 6.828, "c": 13.673}, "sites": [["Mg", "4c", 0, 0, 0], ["Mg", "16l", 0.1739, 0.6739, 0.148], ["Ge", "4a", 0, 0, 0.25], ["Ge", "8h", 0.3715, 0.8715, 0]], "relaxed_in": "r²SCAN", "starting_structure": "a guess, made by putting other elements into another crystal's structure, and relaxing or resizing it with learned potentials"}, "values": {"sites": {"Mg1": {"Vzz_1e21_V_per_m2": 2.53, "asymmetry": 0.0, "Vzz_axis": "along c", "isotope": "25Mg", "quadrupole_coupling_size_MHz": 12.2, "highest_NQR_line_MHz": 3.65}, "Mg2": {"Vzz_1e21_V_per_m2": 0.35, "asymmetry": 0.32, "Vzz_axis": "at right angles to c", "isotope": "25Mg", "quadrupole_coupling_size_MHz": 1.69, "highest_NQR_line_MHz": 0.498}, "Ge1": {"Vzz_1e21_V_per_m2": -3.46, "asymmetry": 0.0, "isotope": "73Ge", "quadrupole_coupling_size_MHz": 16.4, "highest_NQR_line_MHz": 2.73}, "Ge2": {"Vzz_1e21_V_per_m2": 5.9, "asymmetry": 0.78, "isotope": "73Ge", "quadrupole_coupling_size_MHz": 28.0, "highest_NQR_line_MHz": 4.42}}}, "ground_state": {"method": "r²SCAN", "program": "dft", "energy_above_hull_meV_per_atom": 147, "magnetic_order": "none"}, "notes_on_the_results": {"notes": ["At Ge1 and Ge2, a coarser mesh of k-points may change the gradient by up to a quarter, or by 0.04 × 10²¹ V/m² where it is small."]}, "run_times": {"this_property": ["r²SCAN single point with electric field gradients (16 atoms, 600 k-points): 13 s on 16 vCPUs (AMD EPYC).", "r²SCAN single point with electric field gradients (16 atoms, 288 k-points): 26 s on 4 vCPUs (AMD EPYC).", "Together these used 5.2 vCPU-minutes."]}}